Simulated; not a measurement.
{"formula": "CoAsTe", "space_group": "P2_13", "property": "relaxed structure and formation energy", "method": {"name": "r²SCAN", "program": "dft", "known_error": "On compounds other than oxides and halides in our tests, it missed measured formation enthalpies by 0.06 eV per atom and volumes by 1.6% on average. Its competing phases and elements may have used any of our builds. Put on one zero, their energies agreed within 0.13 meV per atom in nine of ten, but about one magnetic run in fifty ended in another state."}, "notes": ["A learned potential took the relaxation's first steps, and DFT finished it. No distortion of lower symmetry was looked for, except any that an order of spins or orbitals brings, so the crystal may be unstable against one.", "The values with spin–orbit coupling rest on a further run, with no atom moved. All the others leave it out.", "The hull is built from a list of measured and predicted phases of these elements, in the same method. Most of those were relaxed by a learned potential and then loosely by DFT, which in a few left the potential's cell as it was.", "In our tests the cohesive energies of 22 transition metals missed by 0.4 eV per atom on average, and a compound carries its elements' errors in proportion."], "caution": "Some of these results are doubtful; see the notes after them.", "structure": {"cell": {"a": 5.989}, "sites": [["Co", "4a", 0.2605, 0.2605, 0.2605], ["As", "4a", 0.8757, 0.8757, 0.8757], ["Te", "4a", 0.6237, 0.6237, 0.6237]], "relaxed_in": "r²SCAN", "before_relaxation": {"source": "a calculated one from the Alexandria database", "space_group": "P2_13", "cell": {"a": 6.012}, "sites": [["Co", "4a", 0.2611, 0.2611, 0.2611], ["As", "4a", 0.8768, 0.8768, 0.8768], ["Te", "4a", 0.6219, 0.6219, 0.6219]]}}, "values": {"formation_energy_eV_per_atom": -0.189, "energy_above_hull_meV_per_atom": 33, "cohesive_energy_eV_per_atom": 3.48, "band_gap_eV": 0.58, "gap_is_direct": false, "least_direct_gap_eV": 0.73, "density_g_per_cm3": 8.08, "volume_Å3_per_atom": 17.9, "magnetic_order": "none", "formation_energy_with_spin_orbit_eV_per_atom": -0.184, "band_gap_with_spin_orbit_eV": 0.54, "least_direct_gap_with_spin_orbit_eV": 0.7, "dimensions_of_bonding": 3, "is_polar": false, "nearest_neighbours_Å": {"Co–As": 2.43, "Co–Te": 2.54}, "neighbours": {"Co": "3 As at 2.43 Å and 3 Te at 2.54 Å [CoAs₃Te₃ octahedron, angles 84 to 98°]", "As": "3 Co at 2.43 Å and 1 Te at 2.61 Å", "Te": "3 Co at 2.54 Å and 1 As at 2.61 Å"}, "lowest_mixture_of_other_formulas": [{"formula": "CoAs2", "space_group": "P2_1/c", "share_of_atoms": 0.5, "formation_energy_eV_per_atom": -0.277, "structure_is_from": "the Materials Project"}, {"formula": "CoTe2", "space_group": "Pnnm", "share_of_atoms": 0.5, "formation_energy_eV_per_atom": -0.167, "structure_is_from": "the Materials Project"}], "energy_above_that_mixture_meV_per_atom": 33}, "notes_on_the_results": {"notes": ["With a gap as narrow as this crystal's, r²SCAN can put the wrong valley lowest, as it does in Ge.", "Through its 3 As, Co shares corners with 6 Co (Co–As–Co 117°). That count leaves out Te.", "The formation energy is relative to ferromagnetic fcc Co (lower in r²SCAN than its usual form), black As (not its usual form) and trigonal Te.", "Another structure of this formula, one built by analogy with a form of CoAsSe, in space group Pbca, lies 33 meV per atom below the crystal. That structure has a formation energy of −0.223 eV per atom and 18.2 Å³ per atom, and is listed with 24 atoms in its primitive cell. On its own mesh of k-points, that structure's gap is 0.2 eV in r²SCAN (a full calculation, which looks between those k-points, may find it up to 1 eV narrower, or closed).", "No moments survive from a start with parallel spins.", "The band gap is indirect, from a point near k = (0.33, 0.32, 0) to a point near k = (0.04, 0.04, 0.04). The least direct gap lies at a point near k = (0.22, 0, 0.04). Here k is in the reciprocal axes of the conventional cell.", "Without spin–orbit coupling, a narrow gap in r²SCAN of a compound of Sb, Te, Hg or Tl can be too wide as well as too narrow."]}, "run_times": {"relaxation_and_ground_state": ["The learned potential PET-OMat, first guess at the structure, which DFT may not use (12 atoms): 8 s on 4 vCPUs (Intel Xeon).", "r²SCAN single point, 4 runs (12 atoms): from 8 s (54 k-points) to 16 s (256 k-points) on 4 vCPUs, summing to 51 s.", "r²SCAN relaxation (12 atoms, 5×5×5 k-mesh, 6 steps): 22 s on 4 vCPUs (Intel Xeon).", "r²SCAN single point with band energies, 3 runs (12 atoms, 108 k-points): from 15 s (bands at 18 k-points) to 30 s (bands at 66 k-points) on 4 vCPUs, summing to 66 s.", "r²SCAN+SOC single point with band energies, 2 runs (12 atoms, 54 k-points, bands at 12 k-points): 12 to 16 s each on 16 vCPUs (AMD EPYC).", "Together these used 17 vCPU-minutes."]}}